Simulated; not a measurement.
{"formula": "GdOBr", "space_group": "P4/nmm", "property": "magnetic ordering temperature, exchange couplings and magnons", "method": {"name": "r²SCAN+rVV10 fit to collinear orders' energies, with a classical Monte Carlo", "program": "The DFT code and UppASD 6.0.2", "known_error": "Our tests had too few crystals with such spins to give its error."}, "notes": ["The couplings are from the energies of collinear orders, with the relaxed crystal held. 14 runs were made, in cells of up to 24 atoms. The k-meshes have 24 to 72 points.", "The Curie–Weiss temperature is much rougher than an ordering temperature, and can have the wrong sign where couplings compete.", "A coupling's neighbours are the number of such pairs that an atom of its first site has, on average.", "With the same couplings, quantum spins S would have mean-field and Curie–Weiss temperatures (S + 1)/S times as large as these classical ones.", "The model leaves out the spins' dipolar energy, which matters where they order at a few kelvin.", "The remaining notes are on the crystal's structure and ground state.", "The gap in r²SCAN+rVV10 is typically 20 to 30% too narrow, by our tests.", "r²SCAN+rVV10 can choose the wrong magnetic order, or give one to a crystal that really has none."], "caution": "Some of these results are doubtful; see the notes after them.", "values": {"neel_temperature_K": 1.9, "mean_field_temperature_K": 11, "curie_weiss_temperature_K": -25, "model_keeps_the_order": true, "magnon_bandwidth_meV": 0.8, "fastest_magnon_speed_km_per_s": 0.16, "mean_spins_with_what_they_induce_μB": {"Gd": 7.0}, "chief_couplings": [{"pair": "Gd–Gd", "distance_Å": 3.6, "neighbours": 4, "spins": "opposed", "J_meV": -1.18}, {"pair": "Gd–Gd", "distance_Å": 3.88, "neighbours": 4, "spins": "parallel", "J_meV": -0.43}, {"pair": "Gd–Gd", "distance_Å": 5.49, "neighbours": 4, "spins": "parallel", "J_meV": -0.02}, {"pair": "Gd–Gd", "distance_Å": 6.56, "neighbours": 8, "spins": "opposed", "J_meV": 0.0}]}, "structure": {"origin_choice": 2, "cell": {"a": 3.883, "c": 8.094}, "sites": [["Gd", "2c", 0.25, 0.25, 0.1434], ["O", "2a", 0.75, 0.25, 0], ["Br", "2c", 0.25, 0.25, 0.6596]], "relaxed_in": "r²SCAN+rVV10", "starting_structure": "a calculated one from the Materials Project"}, "ground_state": {"method": "r²SCAN+rVV10", "program": "dft", "energy_above_hull_meV_per_atom": 0, "magnetic_order": "antiferromagnetic"}, "notes_on_the_results": {"notes": ["They are fitted to E = −Σ J e·e over pairs of unit vectors, so a positive J favours parallel spins. There are 5 couplings, out to 6.6 Å, which take in those of longer bonds. Of the couplings, 1 is too small to tell from none, and taken as none. The fit misses the energies by 0.00 meV per spin, where those energies span 4.7 meV per spin.", "All of one atom's couplings add up to: Gd +2.89 meV. In such a sum each counts as positive where it favours this order. In the model, parallel spins lie 4.7 meV per spin above this order, with the structure held.", "In the model this order is stable against every small turn, so no spiral, canting or other order lies lower.", "In one direction its order has next to no stiffness, since its layers or chains are hardly coupled or since couplings cancel, and a lone layer or chain of such spins never quite orders. So the Monte Carlo's figure is only an estimate: the temperature at which the order spreads across the finite sample that was simulated, or across one of its layers. Whether and where the real crystal orders would depend on its anisotropy and on quantum fluctuations, which are left out. Couplings that oppose this order cancel 39% of those that favour it. The Monte Carlo's figure is sensitive to errors in that share.", "The magnons are from linear spin-wave theory without anisotropy. The long waves' speed in the slowest direction couldn't be settled."]}, "run_times": {"this_property": ["r²SCAN+rVV10 single point, 9 runs (spin-polarised): from 8 s (6 atoms, 72 k-points) to 17 s (12 atoms, 40 k-points) on 4 vCPUs (AMD EPYC), summing to 1.9 min.", "r²SCAN+rVV10 single point, 5 runs (24 atoms, 24 k-points, spin-polarised): 8 to 11 s each on 16 vCPUs (AMD EPYC), summing to 47 s.", "UppASD, classical Heisenberg Monte Carlo temperature scan with the model's ground state and spin waves, 2 runs (2 spins and 20 couplings per cell, supercells of some thousands of spins): 56 s to 5.0 min each on 16 vCPUs (AMD EPYC).", "Together these used 1.9 vCPU-hours."]}}